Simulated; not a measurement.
{"series": "Capture at the levels of Sn_In–v_O in bixbyite In₂O₃", "what_changes": "the charge", "about": "These values are gathered from the members' own records, and the series may have further members that aren't given here. A pair of members is compared in the methods that have both. The methods disagree on it if two put it in opposite orders, each by more than any stated margin, and it's otherwise too close to tell if one is within that margin. Signs are counted likewise. A percentage is null where the mean size is within the margin. Agreement between methods doesn't show that they're right.", "quantities": [{"quantity": "the level above the valence band, in eV", "methods_and_checks": ["DFT, in supercells of 120 to 224 sites, with the screened hybrid HSE06, r²SCAN with 1/ε∞ of exact exchange (DD-r²SCAN), the middle-range hybrid HISS and plain r²SCAN. Each has its own band edges and its own curves, along the line between the two charges' minima. A small v is a vacancy. HSE06's levels passed their lab check, missing 55 measured ones, mostly in Si, Ge and GaN, by 0.13 eV on average (10% of the gap), while HISS's and r²SCAN's failed it. HSE06's differences within a host missed by 0.14 eV, nearly their own mean size, its only three in oxides were about 0.4 eV too shallow, and no gate oxide or silicon nitride was checked."], "members": [{"member": "(+3/+2)", "note": "It lies on site 2 of In's 2 kinds (6 O at a mean 2.19 Å in the crystal). +2 is never the stable charge. Its own record has further notes.", "HSE06": 2.2, "DD-r²SCAN": 2.72, "HISS": 2.91, "r²SCAN": 1.36}, {"member": "(+2/+1)", "note": "It lies on site 2 of In's 2 kinds (6 O at a mean 2.19 Å in the crystal). +2 is never the stable charge. Its own record has further notes.", "HSE06": 2.05, "DD-r²SCAN": 2.58, "HISS": 2.64, "r²SCAN": 1.29}], "agreement": {"margin": 0.03, "all methods": {"on_each_member's_sign": {"disagree": 0}, "on_each_pair's_order": {"disagree": 0}}, "DD-r²SCAN against HSE06": {"on_each_member's_sign": {"disagree": 0}, "on_each_pair's_order": {"disagree": 0}, "mean_difference": 0.525, "mean_absolute_difference_as_percent_of_the_mean_size": 24.7, "mean_absolute_difference_in_changes_between_members_as_percent_of_their_mean_size": 6.7}, "HISS against HSE06": {"on_each_member's_sign": {"disagree": 0}, "on_each_pair's_order": {"disagree": 0}, "mean_difference": 0.65, "mean_absolute_difference_as_percent_of_the_mean_size": 30.6, "mean_absolute_difference_in_changes_between_members_as_percent_of_their_mean_size": 80.0}, "r²SCAN against HSE06": {"on_each_member's_sign": {"disagree": 0}, "on_each_pair's_order": {"disagree": 0}, "mean_difference": -0.8, "mean_absolute_difference_as_percent_of_the_mean_size": 37.6, "mean_absolute_difference_in_changes_between_members_as_percent_of_their_mean_size": 53.3}}}, {"quantity": "the mean of the two charges' relaxation energies, in eV", "methods_and_checks": ["DFT, in supercells of 120 to 224 sites, with the screened hybrid HSE06, r²SCAN with 1/ε∞ of exact exchange (DD-r²SCAN), the middle-range hybrid HISS and plain r²SCAN. Each has its own band edges and its own curves, along the line between the two charges' minima. A small v is a vacancy. These missed their lab check: 20 in HSE06, mostly in GaN, were too large by 0.17 eV on average (53% of their mean), as an offset and not a factor, though changes within a host were good to 28%."], "members": [{"member": "(+3/+2)", "note": "It lies on site 2 of In's 2 kinds (6 O at a mean 2.19 Å in the crystal). +2 is never the stable charge. Its own record has further notes. HSE06's, DD-r²SCAN's, HISS's and r²SCAN's rest on an extended curve.", "DD-r²SCAN": 0.65, "HISS": 0.7, "r²SCAN": 0.41}, {"member": "(+2/+1)", "note": "It lies on site 2 of In's 2 kinds (6 O at a mean 2.19 Å in the crystal). +2 is never the stable charge. Its own record has further notes. HSE06's, DD-r²SCAN's, HISS's and r²SCAN's rest on an extended curve.", "HSE06": 0.72, "DD-r²SCAN": 0.8, "HISS": 0.92, "r²SCAN": 0.59}]}, {"quantity": "the classical barrier to capturing an electron, in eV, where the level is in the gap and the curves give one under 2.5", "methods_and_checks": ["DFT, in supercells of 120 to 224 sites, with the screened hybrid HSE06, r²SCAN with 1/ε∞ of exact exchange (DD-r²SCAN), the middle-range hybrid HISS and plain r²SCAN. Each has its own band edges and its own curves, along the line between the two charges' minima. A small v is a vacancy. These missed their lab check: half of 16 in HSE06 were 0.12 to 2.3 eV where the measured activation energy is under 0.09, so a high one doesn't show that the real capture is slow."], "members": [{"member": "(+3/+2)", "note": "It lies on site 2 of In's 2 kinds (6 O at a mean 2.19 Å in the crystal). +2 is never the stable charge. Its own record has further notes. HSE06's, DD-r²SCAN's, HISS's and r²SCAN's rest on an extended curve.", "HSE06": 0.0, "DD-r²SCAN": 0.03, "HISS": 0.0, "r²SCAN": 0.0}, {"member": "(+2/+1)", "note": "It lies on site 2 of In's 2 kinds (6 O at a mean 2.19 Å in the crystal). +2 is never the stable charge. Its own record has further notes. HSE06's, DD-r²SCAN's, HISS's and r²SCAN's rest on an extended curve.", "HSE06": 0.0, "DD-r²SCAN": 0.03, "HISS": 0.0, "r²SCAN": 0.01}], "agreement": {"margin": 0.03, "all methods": {"on_each_member's_sign": {"agree": 0, "disagree": 0}, "on_each_pair's_order": {"agree": 0, "disagree": 0}}, "DD-r²SCAN against HSE06": {"on_each_member's_sign": {"agree": 0, "disagree": 0}, "on_each_pair's_order": {"agree": 0, "disagree": 0}, "mean_difference": 0.03, "mean_absolute_difference_as_percent_of_the_mean_size": null, "mean_absolute_difference_in_changes_between_members_as_percent_of_their_mean_size": null}, "HISS against HSE06": {"on_each_member's_sign": {"agree": 0, "disagree": 0}, "on_each_pair's_order": {"agree": 0, "disagree": 0}, "mean_difference": 0.0, "mean_absolute_difference_as_percent_of_the_mean_size": null, "mean_absolute_difference_in_changes_between_members_as_percent_of_their_mean_size": null}, "r²SCAN against HSE06": {"on_each_member's_sign": {"agree": 0, "disagree": 0}, "on_each_pair's_order": {"agree": 0, "disagree": 0}, "mean_difference": 0.005, "mean_absolute_difference_as_percent_of_the_mean_size": null, "mean_absolute_difference_in_changes_between_members_as_percent_of_their_mean_size": null}}}, {"quantity": "the classical barrier to capturing a hole, in eV, where the level is in the gap and the curves give one under 2.5", "methods_and_checks": ["DFT, in supercells of 120 to 224 sites, with the screened hybrid HSE06, r²SCAN with 1/ε∞ of exact exchange (DD-r²SCAN), the middle-range hybrid HISS and plain r²SCAN. Each has its own band edges and its own curves, along the line between the two charges' minima. A small v is a vacancy. These missed their lab check: half of 16 in HSE06 were 0.12 to 2.3 eV where the measured activation energy is under 0.09, so a high one doesn't show that the real capture is slow."], "members": [{"member": "(+3/+2)", "note": "It lies on site 2 of In's 2 kinds (6 O at a mean 2.19 Å in the crystal). +2 is never the stable charge. Its own record has further notes."}, {"member": "(+2/+1)", "note": "It lies on site 2 of In's 2 kinds (6 O at a mean 2.19 Å in the crystal). +2 is never the stable charge. Its own record has further notes."}]}]}